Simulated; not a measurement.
{"fragment": "CH3N(C)CHCH2N(CH2)CH2", "formula": "C6H10N2", "face": "CoAl(110)", "about": "Part of a network of reactions for the thermal atomic layer deposition of CoAl on itself. The slab was cut from the crystal at rev-vdW-DF2's lattice (a = 2.839 Å), and is 6.2 Å thick, with its lowest 50% of atoms held and Al and Co outermost. It's the face that NiAl and RhAl have lowest in rev-vdW-DF2, and its surface energy is 5% above that of CoAl's own lowest, (210), at the middle of the film's range of chemical potentials. In rev-vdW-DF2's tests of this slab with Cl, CO and an adatom, a finer k-mesh than the energies' moved an energy of adsorption by up to 0.02 eV (0.8%), a wider cell (where the site was the same) by 0.006 eV (0.3%), and more held layers by 0.04 eV (1.9%), where the percentages are of those energies' mean size. The clean slab has no moment in rev-vdW-DF2, but r²SCAN+rVV10 has a magnetic state that is 41 meV an atom lower, which isn't used.", "method": "Plane-wave PAW DFT. rev-vdW-DF2 made the structures and vibrations, from starts that learned potentials proposed, and r²SCAN+rVV10, optB88-vdW and RPBE are single points on those structures. optB88-vdW is close kin to rev-vdW-DF2, so their agreement shows little, and RPBE has no dispersion, so it binds large fragments too weakly. A star marks what is adsorbed. Each fragment is alone in its cell on a clean face, where a film that grows is crowded and rough. Energies are electronic, with no zero-point energy unless they say so. The slab is Al32Co32, with its lowest 32 atoms held, in a cell of 0.91 nm² by 22.5 Å, with a dipole correction. Its k-mesh is 2×2 shifted for structures and 3×3 shifted for energies, which are extrapolated from a Gaussian smearing of 0.2 eV. Each energy had a search for lower electronic states. rev-vdW-DF2's also tested for a magnet, and the other methods have spin only where it found one. Free molecules and solids were relaxed in rev-vdW-DF2 too, in cells and meshes of their own, and each method has one cutoff for them and the slab. Atoms count as bonded within 1.22 times the sum of their covalent radii plus 0.1 Å, and hollows of different stacking aren't told apart. Wavenumbers are with the slab held still, so by the reduced mass the stretch of a bond to one of its atoms is too low, by up to about half where that atom is much the lighter.", "search": "The learned potential PET-MAD relaxed 112 starts, which were made by docking it at random sites. It then tried 96 changes to the lowest. Another learned potential relaxed 144 more starts. DFT relaxed 4 of the proposed structures.", "known_errors": ["Against 9 binding energies of H, O and small molecules on Ru, Rh and Ir, derived from measurements, the mean absolute error was 0.33 eV (29% of the mean size) in rev-vdW-DF2, 0.49 (43%) in r²SCAN+rVV10, 0.33 (29%) in optB88-vdW and 0.29 (25%) in RPBE. In rev-vdW-DF2, all of them were too strong. RPBE's error is mostly that of NH₃ and two alkanes, which it binds too weakly or not at all. In rev-vdW-DF2, 7 differences between them of over 0.2 eV (0.61 on average) were 25% off, and 100% had the right sign. So rev-vdW-DF2 missed our pass mark (0.2 eV and 25%, with differences under 50% off and 85% right in sign). Trends between faces are barely tested. No measured case had a halogen, a precursor or a large ligand, or was on Mo or a compound.", "A random 75 early fragments were searched again, about three times as hard and from another seed. In rev-vdW-DF2 that found a state over 0.1 eV lower (3% of a mean formation energy) in 6 of them, by at most 0.8 eV. The larger ones among them had had about 50 to 65 starts on PET-MAD, where later ones have 112."], "first_starts_that_became_something_else_on_PET-MAD": {"cyclo[CH2CH2N(CH2CHN(C)(CH3))]*": 5, "cyclo[CCH2N(CH2)CH2CHN(CH3)]*": 3, "cyclo[CCH(CH2N(CH2)2)N(CH3)]*": 3, "cyclo[CH(N(C)(CH3))CH2N(CH2)CH2]*": 1, "others": 2}, "formation_energy_eV": {"reaction": "6 CH4(g) + 2 NH3(g) → CH3N(C)CHCH2N(CH2)CH2* + 10 H2(g)", "rev-vdW-DF2": 6.2, "r²SCAN+rVV10": 6.87, "optB88-vdW": 6.28, "RPBE": 9.27, "range": "3.07 eV, 43% of their mean size (0.67 eV without RPBE)", "signs": "agree"}, "in_rev-vdW-DF2": {"bonded": "C to 2 Al and 2 Co; C to 1 Co (×3); N to 1 Al", "bonds_to_the_slab_Å": {"C1–Co(s)": [1.78, 1.92], "C1–Al(s)": [2.4, 2.53], "C7–Co(s)": [2.11], "N12–Al(s)": [1.96], "C13–Co(s)": [2.04], "C16–Co(s)": [2.02]}, "own_bonds_Å": {"C1–N2": 1.33, "N2–C3": 1.45, "N2–C7": 1.47, "C7–C9": 1.53, "C9–N12": 1.48, "N12–C13": 1.5, "N12–C16": 1.49}, "bader_charge_e": -1.61, "bader_charges_e": {"C1": -0.17, "N2": -1.14, "C3": 0.34, "C7": 0.14, "C9": 0.31, "N12": -1.16, "C13": 0.03, "C16": -0.01}, "work_function_eV": {"clean": 5.0, "with_it": 3.62}, "d_band_centre_of_the_bonded_atoms_when_clean_eV": -0.72, "largest_move_of_a_slab_atom_Å": 0.25, "poses_and_their_eV_above_it_on_the_structures_mesh": [["C to 2 Al and 2 Co; C to 1 Co (×3); N to 1 Al", 0.0], ["C to 2 Al and 2 Co; C to 1 Co (×2); N to 1 Al; C to 1 Al and 1 Co", 0.07], ["C to 1 Al and 2 Co; N to 1 Al; C to 1 Co; C to 1 Al and 1 Co", 0.66]], "structure_Å": "C1 0.00 0.00 1.19; N2 0.22 0.51 2.40; C3 -0.01 -0.14 3.68; H4 -0.72 -0.96 3.53; H5 0.93 -0.54 4.09; H6 -0.43 0.58 4.40; C7 1.12 1.62 2.10; H8 2.13 1.37 2.49; C9 0.71 2.99 2.67; H10 1.62 3.60 2.73; H11 0.28 2.89 3.69; N12 -0.24 3.71 1.80; C13 -0.25 5.21 1.81; H14 0.70 5.54 2.26; H15 -1.06 5.57 2.47; C16 -1.62 3.17 1.73; H17 -1.60 2.15 2.17; H18 -2.30 3.76 2.38; Al(s) -1.56 1.25 -0.13; Al(s) 1.88 -1.14 -0.05; Co(s) 0.98 1.19 0.04; Co(s) -0.60 -1.03 -0.13; Al(s) 0.19 3.53 -0.10; Co(s) -0.67 5.87 -0.08; Co(s) -2.36 3.52 -0.12"}, "run_times": ["a search for a fragment's poses with the learned potential PET-MAD (82 atoms): 488 s on 16 vCPUs (AMD EPYC).", "relaxations with a learned potential, and not DFT (82 atoms): 25 s on one shared H100.", "rev-vdW-DF2 relaxation of a slab, 5 runs (64 to 82 atoms): 17 to 214 s each on 16 vCPUs (AMD EPYC, Intel Xeon).", "rev-vdW-DF2 single point on a slab, with a search for lower electronic states, 4 runs (64 to 82 atoms): 11 to 495 s each on 16 vCPUs (AMD EPYC).", "r²SCAN+rVV10 single point on a slab, with a search for lower electronic states, 2 runs (64 to 82 atoms): 62 to 101 s each on 16 vCPUs (AMD EPYC).", "optB88-vdW single point on a slab, with a search for lower electronic states, 2 runs (64 to 82 atoms): 23 to 31 s each on 16 vCPUs (AMD EPYC).", "RPBE single point on a slab, with a search for lower electronic states, 2 runs (64 to 82 atoms): 15 to 21 s each on 16 vCPUs (AMD EPYC).", "rev-vdW-DF2 force constants of an adsorbate by finite differences in the DFT code, 3 runs (82 atoms): 321 to 390 s each on 16 vCPUs (AMD EPYC)."]}